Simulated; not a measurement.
{"formula": "C7H6FNO", "space_group": "P2_1/c", "property": "spin–orbit splittings at the band edges", "method": {"name": "r²SCAN with spin–orbit coupling", "program": "dft", "known_error": "In our tests on 11 semiconductors with no atom heavier than tellurium, r²SCAN's split-off energies were typically 5% under the measured ones (in Carrier and Wei, arXiv:cond-mat/0403409), while its gaps are usually too narrow, and its spin splittings have had only one test against measurement (Sakano et al., arXiv:1205.3005)."}, "notes": ["The bands, and so the gap, were made self-consistent with spin–orbit coupling, with no atom moved.", "The crystal has an inversion, which with time reversal keeps every level twofold, so no band's spins are split.", "Coordinates of k are in the reciprocal axes of the conventional cell.", "The remaining notes are on the crystal's structure and ground state.", "In a crystal of molecules, the gap in r²SCAN+rVV10 was typically 35 to 45% narrower than by G₀W₀ in our tests."], "values": {"r²SCAN_gap_without_the_coupling_eV": 3.92, "r²SCAN_gap_with_the_coupling_eV": 3.92, "valence_top_at": "near k = (0.42, 0, −0.25)", "conduction_bottom_at": "Γ", "valence_spin_splitting_meV": 0, "valence_spin_splitting_coefficient_α_eV_Å": 0, "conduction_spin_splitting_meV": 0, "conduction_spin_splitting_coefficient_α_eV_Å": 0}, "structure": {"cell": {"a": 8.508, "b": 7.655, "c": 9.477, "beta": 91.87}, "sites": [["C", "4e", 0.0941, 0.0742, 0.3443], ["C", "4e", 0.1264, 0.2086, 0.4385], ["C", "4e", 0.1754, 0.5813, 0.8626], ["C", "4e", 0.2343, 0.1931, 0.5502], ["C", "4e", 0.2836, 0.6032, 0.975], ["C", "4e", 0.3116, 0.0349, 0.569], ["C", "4e", 0.3712, 0.7291, 0.4857], ["H", "4e", 0.0078, 0.0905, 0.2589], ["H", "4e", 0.1546, 0.6879, 0.7894], ["H", "4e", 0.258, 0.1967, 0.1194], ["H", "4e", 0.3969, 0.0207, 0.6554], ["H", "4e", 0.4079, 0.7477, 0.7017], ["H", "4e", 0.4945, 0.5677, 0.6168], ["O", "4e", 0.3904, 0.6399, 0.3769], ["N", "4e", 0.4289, 0.6798, 0.6116], ["F", "4e", 0.0491, 0.1391, 0.921]], "relaxed_in": "r²SCAN+rVV10", "starting_structure": "a measured one from the Crystallography Open Database"}, "ground_state": {"method": "r²SCAN+rVV10", "program": "dft", "energy_above_hull_meV_per_atom": 235, "magnetic_order": "none"}, "notes_on_the_results": {"notes": ["Without the coupling, neither edge is a threefold level that lies clear of the other bands, so no split-off energy is given.", "The remaining notes are on the crystal's structure and ground state.", "Its volume ends 5% smaller than in the measured structure from which it began. The calculation leaves out thermal and zero-point expansion."]}, "run_times": {"this_property": ["r²SCAN single point, 2 runs (64 atoms): 13 s (3×3×3 k-mesh) and 22 s (72 k-points) on 16 vCPUs (Intel Xeon).", "r²SCAN single point with band energies, 2 runs (64 atoms, 3×3×3 k-mesh): 22 s (bands at 32 k-points) and 50 s (bands at 69 k-points) on 16 vCPUs (Intel Xeon).", "r²SCAN+SOC single point with band energies (64 atoms, 3×3×3 k-mesh, with a search for the band edges over many further k-points): 52 s on 16 vCPUs (Intel Xeon).", "Together these used 42 vCPU-minutes."]}}